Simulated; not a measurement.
{"subject": "Diffusion of one Os adatom on Si(111), with one F on each top Si atom", "series": ["Adatoms on Si(111), with one F on each top Si atom, in which the adatom changes"], "substrate": "The cell has F₉H₉Si₅₄ and one adatom, in 11.53 × 11.53 Å at 120°, and is 25.6 Å high. The slab was cut from the bulk crystal, with 3 bilayers and an H-capped back. The lowest bilayer and its H are held. Its lattice constants are r²SCAN+rVV10's. The full, ordered layer is an idealised ending. The clean slab was relaxed in each semilocal method, also from one random shake, which found nothing lower by over 0.02 eV.", "method": {"r²SCAN+rVV10": "Plane-wave PAW in the DFT code, with a cutoff of 570 eV (the middle of a smooth one), 2 × 2 k-points centred on Γ, Gaussian smearing of 0.01 eV extrapolated to zero, and a dipole correction. Spin is collinear, with a free moment. Each site and saddle is converged to 0.03 eV/Å on DFT's own forces, and each saddle's DFT curvature along its path is negative or nearly zero, unless a doubt says otherwise. Forces had an SCF tolerance of 1e-6 eV an atom, which is looser than the default. Each energy had the default, and the program's search for lower electronic states.", "rev-vdW-DF2": "Converged in the same way in the same cell, with a cutoff of 510 eV. Its points began at r²SCAN+rVV10's, and it had no search of its own for other sites or paths.", "PBEsol": "Converged in the same way in the same cell, with a cutoff of 510 eV. r²SCAN+rVV10's points didn't give its barriers, so it had a search of its own, from those paths.", "HSE06+D3(BJ)": "Single points on r²SCAN+rVV10's structures, at 510 eV, with the search for lower electronic states. D3 has its published weights, under which its coefficients can jump along a path, so the barriers are HSE06's without it. Only each route's highest saddle was repeated.", "search": "The learned potential PET-MAD-S v1.6.0, corrected to this case's 69 r²SCAN+rVV10 points, proposed the structures. From 8 unlike places it found 5 sites and traced 12 paths between sites. Exchange with the surface's atoms isn't covered. Every energy here is DFT's, but which sites a saddle joins, and the stability of each point in other directions, rest on that corrected potential. Two uncorrected potentials also relaxed starts on and between the surface's caps, and gave no new low site. Further rounds let routes stop at minima beneath the surface that lie above the lowest site, but DFT converged no lower route, so the sites and routes are the earlier rounds'.", "left_out": "The energies have no zero-point or thermal part, and no spin–orbit coupling. The cell is neutral, and the surface has no defects but those named."}, "known_errors": ["Against 87 measured barriers on flat faces, mostly of metals, r²SCAN+rVV10's median error is 26% (0.08 eV), more often too high than too low, which misses our mark of 20%. Between cases that share an adatom or a substrate and differ by over 0.1 eV, it has the right order in 169 of 186 pairs, with a mean error of 47% of the mean difference. The measurements have errors too, and those of different laboratories sometimes differ severalfold. Only 9 of them aren't on metals (Ge(001), Si(001), TiO2(110), graphene), and there the median error is 31% (0.09 eV), or 26% in PBEsol.", "Against 26 measured adsorption energies of metal atoms, nearly all on metals, r²SCAN+rVV10's median error is 26% (0.53 eV; always guessing the measured median gives 15%), and it binds too strongly in 21. That misses our mark of 10%.", "A harder search from other starts, begun on another potential, was made for 19 random cases of this sort (4 slower ones, on the less symmetric faces above all, had not ended, and may do worse). It changed 1 of 18 barriers by over 0.03 eV (+0.12 eV), and 3 more had a value in only one of the searches. Rearranged structures are only met by chance, and it met one over 0.1 eV below the usual search's lowest in 4 of those cases. In one its lowest site was 0.1 eV (3%) lower.", "Thicker or wider slabs of this sort weren't tried with an adatom."], "meanings": "An adsorption energy is from the clean slab and the free atom, and is negative where the atom binds. A barrier for hopping is the highest saddle on the lowest route that was found from the adatom's lowest site to a copy of it, less that site's energy. A structure counts as rearranged, and not as a site, if an atom of the slab has left its place, or if the adatom lies over 2 Å below where it would touch the slab from above (by covalent radii). The capping F isn't counted in that height, so a site may lie between the caps or under them. At a site no such F has come off the slab.", "doubts": ["Some of these results are doubtful; see the notes after them."], "energies_eV": {"adsorption energy": {"r²SCAN+rVV10": -5.399, "rev-vdW-DF2": -5.628, "HSE06+D3(BJ)": -4.785}, "adsorption energy in the rearranged structure": {"r²SCAN+rVV10": -6.577}}, "not_found": ["The barrier for hopping in the easiest direction isn't given in r²SCAN+rVV10, rev-vdW-DF2 and HSE06, as r²SCAN+rVV10's lowest route climbs out of the top bilayer, in which the atom lies. That route's top lies 2.07, 2.25 and 1.90 eV above the site.", "The barrier for hopping in the easiest direction isn't given in PBEsol, as PBEsol's lowest route runs below the site from which it starts, by 1.53 eV on the corrected potential, so the atom may be trapped on the way. That route's top lies 0.88 eV above the site.", "The adsorption energy isn't given in PBEsol. Near r²SCAN+rVV10's site it converged to -6.91 eV, in a structure that its search didn't count as a site, and the lowest one that it did count has -5.05 eV."], "agreement_between_methods": ["The adsorption energy spans 0.843 eV among these 3 methods, or 16% of their mean size.", "They agree on the sign of each energy that more than one of them gives."], "sites_and_saddles_in_r²SCAN+rVV10": {"lowest site": {"nearest_neighbours_A": "2 Si at 2.35, 2 Si at 2.36, 1 Si at 2.39, 1 Si at 2.41", "height_over_the_clean_slab's_outermost_atom_A": -1.57, "most_displaced_atom_of_the_slab": "F, by 0.65 Å", "adatom's_Bader_charge_e": -1.38, "adatom's_Hirshfeld_moment_muB": 0.11, "cell's_moment_muB": 0.5, "atoms_around_the_adatom_A": "Os 0.00 0.00 0.00; Si -2.08 1.08 0.23; Si -0.10 -2.34 0.23; Si 0.05 2.24 -0.75; Si 1.97 -1.07 -0.75; Si 2.06 1.19 0.21; Si -1.97 -1.14 -0.79; F -0.18 -2.80 1.76; F -2.52 1.24 1.76; F 2.45 1.41 1.75; Si 0.02 2.23 -3.12; Si 1.94 -1.10 -3.12; Si -1.92 -1.11 -3.15; Si 0.01 0.01 -3.90"}, "saddle of the hop, whose barrier isn't given": {"nearest_neighbours_A": "2 Si at 2.24, 1 F at 2.49, 1 Si at 2.50", "height_over_the_clean_slab's_outermost_atom_A": -0.53, "most_displaced_atom_of_the_slab": "F, by 1.59 Å, with its neighbours 1 Si at 1.62 Å", "adatom's_Hirshfeld_moment_muB": 1.4, "cell's_moment_muB": 2.0, "highest_filled_and_lowest_empty_level_at_the_sampled_k_points_from_the_vacuum_eV": {"r²SCAN+rVV10": [-6.09, -5.28], "HSE06+D3(BJ)": [-6.34, -5.13]}, "adatom's_rough_share_of_the_motion_along_the_path": 0.62, "atoms_around_the_adatom_A": "Os 0.00 0.00 0.00; Si -0.33 1.34 -1.76; Si 2.14 -0.11 -0.67; F -2.43 -0.07 0.53; Si -2.23 -0.03 -1.11; Si 1.60 -2.11 -1.81; F 3.12 -0.55 0.54; F -0.36 -3.26 0.55; Si -0.31 -3.22 -1.06; F -0.34 3.58 0.54; Si -2.25 -2.21 -1.89; Si -0.32 3.53 -1.07"}, "other site 1": {"energy_over_the_lowest_site_eV": 1.612, "nearest_neighbours_A": "1 Si at 2.16, 2 Si at 2.29", "height_over_the_clean_slab's_outermost_atom_A": -0.57, "most_displaced_atom_of_the_slab": "F, by 0.96 Å, with its neighbours 1 Si at 1.62 Å", "adatom's_Hirshfeld_moment_muB": 0.0, "highest_filled_and_lowest_empty_level_at_the_sampled_k_points_from_the_vacuum_eV": {"r²SCAN+rVV10": [-6.03, -5.36]}, "atoms_around_the_adatom_A": "Os 0.00 0.00 0.00; Si 0.00 0.60 -2.07; Si -1.84 -1.22 -0.62; Si 1.84 -1.22 -0.62; F 0.00 2.62 0.55; Si 0.00 2.64 -1.09; F 2.63 -1.64 0.73; F -2.63 -1.64 0.73; Si -3.70 0.03 -1.70; Si 3.70 0.03 -1.70; Si 1.85 -3.24 -1.80; Si -1.85 -3.24 -1.80"}, "rearranged structure": {"energy_over_the_lowest_site_eV": -1.178, "nearest_neighbours_A": "1 Si at 2.20, 1 Si at 2.21, 1 Si at 2.27, 1 Si at 2.34, 1 Si at 2.43", "height_over_the_clean_slab's_outermost_atom_A": -2.1, "most_displaced_atom_of_the_slab": "Si, by 3.13 Å, with its neighbours 2 F at 1.58, 1 F at 1.76, 1 Os at 2.34 Å", "adatom's_Hirshfeld_moment_muB": 0.0, "atoms_around_the_adatom_A": "Os 0.00 0.00 0.00; Si -0.02 2.19 0.12; Si -1.99 -0.95 0.14; Si 2.02 -1.00 0.25; Si 0.54 -0.23 2.27; Si 0.02 0.07 -2.43; F 2.11 -1.03 2.18; F 0.94 0.99 3.18; F -0.19 -1.24 3.23; Si -1.95 -3.25 -0.26; Si 1.94 -3.26 -0.29; Si 1.93 3.43 -0.25; Si 3.94 0.12 -0.30; Si -1.95 3.43 -0.28; Si -3.96 0.13 -0.28; Si 0.00 -2.10 -3.39; Si -1.86 1.16 -3.39; Si 1.89 1.17 -3.39"}}, "in_the_other_searches": {"PBEsol": {"lowest site": {"nearest_neighbours_A": "1 Si at 2.14, 1 Si at 2.33, 2 Si at 2.36", "size_of_the_adatom's_moment_muB": 0.0}, "saddle of the easiest hop": {"nearest_neighbours_A": "1 Si at 2.19, 2 Si at 2.32", "size_of_the_adatom's_moment_muB": 0.0}}}, "clean_surface": {"band_edges_on_a_Γ_centred_3x3_mesh_from_the_vacuum_eV": {"r²SCAN+rVV10": [-6.69, -5.53], "HSE06+D3(BJ)": [-7.07, -5.48]}, "the_same_at_the_k_points_of_the_adatom's_runs,_which_can_miss_the_edges": {"r²SCAN+rVV10": [-6.69, -5.53], "HSE06+D3(BJ)": [-7.07, -5.47]}}, "free_atom": {"moment_muB": {"r²SCAN+rVV10": 4.0, "rev-vdW-DF2": 4.0, "PBEsol": 4.0, "HSE06+D3(BJ)": 4.0}}, "notes_on_the_results": {"doubts": ["The search met a structure in which the atom has gone beneath the surface, or displaced or reacted with its atoms, and which is 1.18 eV lower in r²SCAN+rVV10 and 2.66 eV lower in PBEsol. So any barriers are those of a metastable adatom, and the barrier to that structure, which wasn't calculated, may be lower.", "In r²SCAN+rVV10 and PBEsol a path between sites that is lower than the hop leads down into a rearranged structure, on the corrected potential. It wasn't counted as a hop, so the atom may well sink or react before it hops, and no rates are given.", "At the lowest site the atom lies within the top layers, with six or more of their atoms around it, so it is no ordinary adatom.", "In r²SCAN+rVV10 the lowest site and rearranged structure have partly filled or nearly touching levels, so the energy and moment there may depend on the cell and the k-mesh, and no polaron was sought.", "In HSE06+D3(BJ) the lowest site has partly filled or nearly touching levels, so the energy and moment there may depend on the cell and the k-mesh, and no polaron was sought.", "In r²SCAN+rVV10, rev-vdW-DF2 and HSE06+D3(BJ) the spin differs between a site and its saddle. The barrier assumes that it changes freely, and a crossing of the two states elsewhere on the path could lie higher."]}, "run_times": ["r²SCAN+rVV10 relaxation of a clean slab (72 atoms): 74 s on 16 vCPUs (AMD EPYC).", "search for sites and paths on the learned potential PET-MAD-S v1.6.0 (73 atoms): 193 s on 8 vCPUs (Intel Xeon).", "r²SCAN+rVV10 single points that steer the search in the DFT code, 9 runs (73 atoms): 13 to 26 s each on one H100.", "search for sites and paths on the learned potential PET-MAD-S v1.6.0, corrected to the DFT points so far, 12 runs (73 atoms): 241 to 1,974 s each on 8 vCPUs (AMD EPYC, Intel Xeon).", "r²SCAN+rVV10 points that settle a minimum, and its search for lower states, in the DFT code, 8 runs (73 atoms): 39 to 84 s each on one H100.", "r²SCAN+rVV10 points that settle a saddle, and its search for lower states, in the DFT code (73 atoms): 62 s on one H100.", "search for sites and paths on the learned potential PET-MAD-S v1.6.0, corrected to the DFT points so far (73 atoms): 418 s on 16 vCPUs (AMD EPYC).", "search for sites between the caps, on the learned potential PET-MAD-S v1.6.0 (73 atoms): 73 s on 16 vCPUs (AMD EPYC).", "search for sites between the caps, on the learned potential PET-OMat-S v1.0.0 (73 atoms): 50 s on 16 vCPUs (AMD EPYC).", "r²SCAN+rVV10 single point of a clean slab, with the search for lower states, in the DFT code (72 atoms): 52 s on 16 vCPUs (AMD EPYC).", "r²SCAN+rVV10 states of a free atom in the DFT code (1 atoms): 363 s on 8 vCPUs (AMD EPYC).", "r²SCAN+rVV10 single point of a clean slab, for its band edges, in the DFT code (72 atoms): 9 s on one H200.", "r²SCAN+rVV10 single points for the adatom's vibrations in the DFT code, 2 runs (73 atoms): 40 to 48 s each on one H100.", "rev-vdW-DF2 relaxation of a clean slab, 2 runs (72 atoms): 16 to 64 s each on 16 vCPUs (AMD EPYC).", "rev-vdW-DF2 single point of a clean slab, with the search for lower states, in the DFT code (72 atoms): 41 s on 16 vCPUs (AMD EPYC).", "rev-vdW-DF2 states of a free atom in the DFT code (1 atoms): 53 s on 8 vCPUs (AMD EPYC).", "rev-vdW-DF2 points that settle a minimum, and its search for lower states, in the DFT code, 2 runs (73 atoms): 53 to 63 s each on one H100.", "rev-vdW-DF2 points that settle a saddle, and its search for lower states, in the DFT code (73 atoms): 46 s on one H100.", "PBEsol relaxation of a clean slab, 2 runs (72 atoms): 12 to 57 s each on 16 vCPUs (AMD EPYC).", "PBEsol single point of a clean slab, with the search for lower states, in the DFT code (72 atoms): 44 s on 16 vCPUs (AMD EPYC).", "PBEsol states of a free atom in the DFT code (1 atoms): 35 s on 8 vCPUs (AMD EPYC).", "PBEsol points that settle a minimum, and its search for lower states, in the DFT code, 4 runs (73 atoms): 34 to 69 s each on one H100.", "PBEsol points that settle a saddle, and its search for lower states, in the DFT code, 3 runs (73 atoms): 39 to 109 s each on one H100.", "PBEsol single points that steer the search in the DFT code, 4 runs (73 atoms): 11 to 26 s each on one H100.", "HSE06+D3(BJ) single point of a clean slab, with the search for lower states, in the DFT code (72 atoms): 25 s on one H200.", "HSE06+D3(BJ) states of a free atom in the DFT code (1 atoms): 298 s on 8 vCPUs (AMD EPYC 9755).", "HSE06+D3(BJ) single point of a clean slab, for its band edges, in the DFT code (72 atoms): 13 s on one H200.", "HSE06+D3(BJ) single points, with the search for lower states, in the DFT code (73 atoms): 90 s on one H100."]}